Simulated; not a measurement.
{"material": "amorphous Sn₇₅Ga₁₇In₈ oxide", "family": "amorphous oxide semiconductors", "design": {"base": "Sn", "second": "Ga", "second_percent": 17, "third": "In", "third_percent": 8, "fourth": null, "fourth_percent": 0}, "nominal_atomic_percent": {"Ga": 5.91, "In": 2.78, "O": 65.22, "Sn": 26.09}, "method": "One cell of this glass, which learned potentials quenched from the melt and DFT then relaxed. One cell's values scatter about the glass's. Springs kept the hot anions from pairing. So fast a quench leaves more disorder than a real glass has, and the composition may really crystallise or unmix. VASP then calculated the cells in r²SCAN+rVV10 at one k-point, without spin. A cell counts as relaxed if no force is over 0.15 eV/Å. A learned potential proposes how the ions follow a strain or a field, and directions in which it slides are pinned. That can leave one cell's modulus a fifth too high. The moduli are Voigt's averages, an upper bound. Neighbours are counted within 1.32 times the cation's usual distance to its three nearest anions, and their means are over the cations. The mean bond length averages each kind of bond's median. The formation energy is from the elements' crystals and molecules, whose runs had their own cutoff and k-meshes, with no correction. The electrons' responses are plain r²SCAN's. ε∞ is from our DFT code, by perturbation theory on a 3×3×3 mesh, with the cells as VASP had relaxed them. The ions' part of κ is VASP's, with Born charges from a finite field at one k-point. The spectrum is VASP's, of independent electrons on a 3×3×3 mesh, with the empty bands raised by HSE06's shift. Tauc's line is fitted where α is 30,000 to 200,000 per cm, and no gap is given where it ends well below the cells' lowest transitions. The index is at 633 nm, from our DFT code's ε∞, with that spectrum's dispersion.", "check_against_measurements": {"summary": "Against measurements on dense films and bulk glasses of oxides and oxynitrides, this method's mean error, and its root-mean-square error in a change, were: density 1% low and 5% (45 cases); Young's modulus 18% low and 21% (29 cases); index 1% high and 3% (34 cases); dielectric constant κ 3% low and 37% (76 cases); Tauc gap 13% low and 23% (31 cases, and 1 with no value). Over amorphous materials of all sorts, they were 1% high and 2% for 50 bond lengths, and 1% high and 13% for 53 coordination numbers. No formation energy or thermal conductivity was compared. Those cases had ε∞ from VASP's finite field at one k-point, so the index and κ with our DFT code's ε∞ haven't been compared with measurements.", "properties": {"density": {"bar": "met", "least_change_taken_as_resolved": "12%"}, "Young's modulus": {"bar": "missed, with an error in a change of 21% (23% among films), against a bar of 11% and 64% for predicting no change", "least_change_taken_as_resolved": "26%"}, "refractive index": {"bar": "missed, with an error in a change of 4.1% among films, against a bar of 3.5% and 19% for predicting no change", "least_change_taken_as_resolved": "7%"}, "dielectric constant κ": {"bar": "missed, with an error in a change of 37% (45% among films), against a bar of 15% and 90% for predicting no change", "least_change_taken_as_resolved": "57%"}, "mean bond length": {"bar": "missed, with an error in a change of 2.7% among films, against a bar of 2% and 22% for predicting no change", "least_change_taken_as_resolved": "4%"}, "mean coordination number": {"bar": "missed, with an error in a change of 13% (15% among films), against a bar of 10% and 69% for predicting no change", "least_change_taken_as_resolved": "17%"}}}, "atoms_in_the_cell": {"Ga": 6, "In": 4, "O": 67, "Sn": 26}, "density_g_per_cm3": 6.169, "youngs_modulus_gpa": 111.96, "mean_coordination": 5.694, "mean_bond_length_angstrom": 2.062, "formation_energy_ev_per_atom": -1.756, "static_dielectric_constant": 13.129, "refractive_index": 2.073, "bulk_modulus_gpa": 99.111, "shear_modulus_gpa": 42.677, "electronic_dielectric_constant": 4.088, "hse06_gap_between_levels_at_gamma_ev": 2.301, "failures": [], "structure_from_the_learned_potential": {"cubic_cell_side_angstrom": 11.098, "positions_angstrom": {"Ga": [[1.694, 10.094, 1.261], [7.385, 3.715, 10.413], [5.19, 5.374, 2.883], [0.788, 7.275, 0.749], [9.425, 1.174, 0.398], [2.373, 4.494, 5.127]], "In": [[7.267, 6.89, 10.074], [9.83, 0.052, 7.055], [9.553, 8.616, 4.82], [7.235, 8.981, 7.155]], "O": [[7.967, 6.369, 8.21], [6.787, 8.904, 9.404], [9.445, 0.203, 2.042], [1.841, 10.886, 10.62], [4.947, 7.128, 10.28], [5.789, 10.268, 4.175], [5.602, 7.437, 7.425], [8.946, 8.148, 2.852], [0.7, 9.012, 5.492], [2.875, 8.152, 8.358], [0.626, 1.175, 3.363], [3.556, 2.79, 10.403], [7.413, 8.374, 5.078], [8.645, 10.728, 10.715], [0.05, 9.08, 0.986], [6.109, 5.037, 9.499], [1.26, 3.0, 8.644], [0.408, 7.186, 7.84], [5.861, 3.648, 0.537], [8.253, 5.248, 6.081], [10.315, 4.791, 8.119], [3.207, 4.92, 8.866], [9.735, 2.824, 5.33], [3.194, 0.295, 1.455], [0.503, 1.207, 6.209], [1.216, 4.61, 6.671], [3.82, 8.628, 5.257], [2.482, 10.495, 6.507], [2.898, 0.956, 8.689], [4.663, 8.943, 2.362], [1.45, 6.941, 2.884], [7.127, 9.509, 1.498], [10.449, 6.686, 5.114], [6.89, 3.04, 5.94], [10.162, 1.702, 8.284], [1.304, 6.121, 10.511], [2.67, 6.393, 5.399], [7.693, 3.098, 8.628], [5.337, 1.913, 3.388], [9.286, 8.527, 6.969], [5.256, 1.174, 6.247], [4.004, 4.325, 3.997], [10.634, 6.118, 1.547], [3.442, 0.515, 4.37], [8.205, 2.242, 3.346], [5.321, 6.843, 4.008], [5.219, 3.037, 8.059], [5.269, 4.982, 6.279], [11.021, 1.688, 10.989], [1.023, 4.099, 3.968], [5.832, 0.718, 1.173], [4.138, 5.733, 1.287], [9.131, 5.05, 3.218], [8.196, 5.221, 11.088], [2.363, 8.356, 0.746], [6.65, 6.791, 1.928], [1.793, 9.8, 3.233], [3.169, 3.01, 6.1], [9.57, 10.733, 4.989], [4.581, 9.801, 10.617], [5.313, 10.004, 7.496], [8.084, 2.412, 0.508], [0.186, 10.33, 8.364], [6.605, 4.209, 3.201], [8.811, 7.73, 0.155], [7.789, 0.006, 7.431], [5.806, 0.805, 9.651]], "Sn": [[6.814, 4.682, 7.54], [1.514, 0.16, 4.809], [4.397, 4.651, 10.585], [3.735, 0.712, 10.577], [4.2, 7.772, 0.879], [6.511, 1.492, 7.845], [4.594, 6.792, 5.85], [1.176, 5.439, 8.682], [9.182, 9.415, 1.217], [2.111, 8.107, 4.295], [6.628, 10.464, 10.831], [9.838, 1.225, 3.808], [10.979, 3.074, 6.992], [1.356, 9.0, 7.473], [4.978, 2.936, 5.16], [6.509, 8.444, 3.27], [11.085, 5.635, 3.477], [8.163, 3.916, 4.587], [8.618, 6.284, 1.629], [4.656, 0.058, 2.762], [3.245, 2.909, 8.182], [4.414, 10.518, 5.81], [6.662, 2.482, 1.988], [0.776, 1.012, 9.349], [4.703, 8.631, 8.861], [9.682, 6.452, 7.076]]}}, "structure_relaxed_by_dft": {"cubic_cell_side_angstrom": 11.068, "positions_angstrom": {"Ga": [[1.696, 10.077, 1.255], [7.369, 3.705, 10.369], [5.164, 5.357, 2.862], [0.799, 7.253, 0.755], [9.41, 1.171, 0.395], [2.356, 4.473, 5.098]], "In": [[7.254, 6.873, 10.046], [9.798, 0.026, 7.056], [9.533, 8.596, 4.801], [7.219, 8.941, 7.145]], "O": [[7.953, 6.379, 8.18], [6.767, 8.877, 9.388], [9.427, 0.192, 2.04], [1.848, 10.843, 10.574], [4.918, 7.095, 10.253], [5.787, 10.255, 4.171], [5.59, 7.398, 7.413], [8.932, 8.114, 2.84], [0.686, 8.988, 5.47], [2.875, 8.097, 8.305], [0.624, 1.179, 3.363], [3.533, 2.79, 10.388], [7.399, 8.339, 5.068], [8.627, 10.696, 10.673], [0.056, 9.055, 0.986], [6.095, 5.039, 9.467], [1.253, 3.0, 8.635], [0.405, 7.156, 7.826], [5.837, 3.655, 0.535], [8.224, 5.24, 6.058], [10.272, 4.771, 8.109], [3.206, 4.919, 8.821], [9.709, 2.814, 5.312], [3.185, 0.318, 1.451], [0.516, 1.209, 6.22], [1.199, 4.594, 6.643], [3.826, 8.61, 5.229], [2.473, 10.445, 6.498], [2.905, 0.955, 8.653], [4.636, 8.927, 2.374], [1.459, 6.915, 2.871], [7.107, 9.486, 1.506], [10.425, 6.66, 5.097], [6.869, 3.021, 5.91], [10.124, 1.689, 8.281], [1.317, 6.1, 10.479], [2.649, 6.38, 5.391], [7.686, 3.094, 8.584], [5.32, 1.917, 3.375], [9.277, 8.52, 6.955], [5.225, 1.175, 6.252], [3.978, 4.311, 3.974], [10.605, 6.097, 1.534], [3.431, 0.536, 4.368], [8.18, 2.235, 3.32], [5.307, 6.824, 4.001], [5.21, 3.041, 8.064], [5.247, 4.96, 6.254], [11.021, 1.682, 10.982], [1.01, 4.069, 3.927], [5.823, 0.714, 1.172], [4.095, 5.719, 1.288], [9.103, 5.032, 3.208], [8.197, 5.198, 11.058], [2.368, 8.338, 0.731], [6.609, 6.782, 1.901], [1.796, 9.784, 3.221], [3.153, 2.993, 6.081], [9.537, 10.708, 4.982], [4.566, 9.771, 10.598], [5.296, 9.967, 7.487], [8.056, 2.394, 0.493], [0.186, 10.289, 8.364], [6.59, 4.209, 3.18], [8.792, 7.708, 0.15], [7.76, 0.001, 7.41], [5.791, 0.807, 9.625]], "Sn": [[6.789, 4.682, 7.516], [1.51, 0.165, 4.807], [4.373, 4.652, 10.55], [3.733, 0.722, 10.547], [4.2, 7.754, 0.884], [6.495, 1.493, 7.823], [4.571, 6.771, 5.841], [1.166, 5.409, 8.657], [9.164, 9.385, 1.209], [2.109, 8.092, 4.281], [6.613, 10.435, 10.803], [9.805, 1.218, 3.796], [10.931, 3.063, 6.983], [1.343, 8.961, 7.459], [4.958, 2.923, 5.139], [6.483, 8.428, 3.271], [11.054, 5.616, 3.454], [8.135, 3.903, 4.57], [8.587, 6.265, 1.628], [4.638, 0.069, 2.761], [3.237, 2.906, 8.148], [4.404, 10.492, 5.802], [6.64, 2.481, 1.97], [0.782, 1.013, 9.327], [4.685, 8.598, 8.843], [9.658, 6.434, 7.052]]}}, "run_times": ["r²SCAN response to a field in our DFT code, 4 runs (98 to 103 atoms): 29 to 32 s each on one H100."]}